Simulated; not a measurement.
{"formula": "Cs2Po", "space_group": "Fm-3m", "property": "spin–orbit splittings at the band edges", "method": {"name": "r²SCAN with spin–orbit coupling", "program": "dft", "known_error": "In our tests on 11 semiconductors with no atom heavier than tellurium, r²SCAN's split-off energies were typically 5% under the measured ones (in Carrier and Wei, arXiv:cond-mat/0403409), while its gaps are usually too narrow, and its spin splittings have had only one test against measurement (Sakano et al., arXiv:1205.3005)."}, "notes": ["The bands, and so the gap, were made self-consistent with spin–orbit coupling, with no atom moved.", "The crystal has an inversion, which with time reversal keeps every level twofold, so no band's spins are split.", "The remaining notes are on the crystal's structure and ground state.", "Nearly all the compounds of Po from which the hull is built are copies of like elements' compounds, so a missing competing phase is likelier than usual.", "Without spin–orbit coupling, the gap in r²SCAN+rVV10 of a compound of Pb, Bi or Po can be far wider than the real one, as it is in PbTe and Bi₂Te₃.", "With spin–orbit coupling a gap in r²SCAN+rVV10 is usually too narrow, so it needn't be nearer the real one than the gap without."], "caution": "The crystal's structure or ground state is in some doubt; see the notes after the results.", "structure": {"cell": {"a": 9.04}, "sites": [["Cs", "8c", 0.25, 0.25, 0.25], ["Po", "4a", 0, 0, 0]], "relaxed_in": "r²SCAN+rVV10", "starting_structure": "a guess, made by putting other elements into another crystal's structure, with its cell estimated from like compounds, by learned potentials and a fit to DFT's volumes"}, "values": {"r²SCAN_gap_without_the_coupling_eV": 1.86, "r²SCAN_gap_with_the_coupling_eV": 1.33, "valence_top_at": "X", "conduction_bottom_at": "Γ", "valence_spin_splitting_meV": 0, "valence_spin_splitting_coefficient_α_eV_Å": 0, "conduction_spin_splitting_meV": 0, "conduction_spin_splitting_coefficient_α_eV_Å": 0}, "ground_state": {"method": "r²SCAN+rVV10", "program": "dft", "energy_above_hull_meV_per_atom": 25, "magnetic_order": "none"}, "notes_on_the_results": {"notes": ["Without the coupling, the valence edge at X has three levels within 719 meV. With it, the second pair of levels there lies 479 meV lower than the first, and the third 2.17 eV lower. The closest fit to one threefold level has a split-off energy of 1.83 eV. That doesn't count as a value, since levels so far apart may be unrelated, and fit by chance.", "Without the coupling, the conduction edge isn't a threefold level that lies clear of the other bands, so it gets no split-off energy.", "The remaining notes are on the crystal's structure and ground state.", "The crystal lies 25 meV per atom above another structure of this formula, one built by analogy with a form of Rb₂Te, in space group P6_3/mmc."]}, "run_times": {"this_property": ["r²SCAN single point, 2 runs (3 atoms): 2 s (6×6×6 k-mesh) and 4 s (4×4×4 k-mesh) on 4 vCPUs (Intel Xeon).", "r²SCAN single point with band energies, 3 runs (3 atoms, 4×4×4 k-mesh): from 3 s (bands at 12 k-points) to 6 s (bands at 32 k-points) on 4 vCPUs (Intel Xeon), summing to 12 s.", "r²SCAN+SOC single point with band energies (3 atoms, 4×4×4 k-mesh, with a search for the band edges over many further k-points): 14 s on 16 vCPUs (Intel Xeon).", "Together these used 4.9 vCPU-minutes."]}}